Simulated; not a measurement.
{"formula": "Sr2CdUO6", "space_group": "P2_1/c", "property": "orbital make-up of the electronic states", "method": {"name": "r²SCAN, with Löwdin's projections of the states", "program": "our DFT code", "known_error": "In our tests on 61 crystals, our DFT code and VASP agreed within 0.05 eV on a centre and 1 point on a share nine times in ten, but another choice of orbitals often changes a share by 10 to 60% of itself, and typically moves a centre by 0.1 eV, or by 0.3 for an early metal's d and 0.7 for a metal's p."}, "notes": ["Our DFT code projects the states on free atoms' orbitals, made orthogonal by Löwdin's method, and our own script averages over energy, so counts and shares are approximate.", "A shell's centre is the mean energy of the middle 80% of its filled states, over all its element's atoms, and its marks are the means around their 10% and 90% points. Its count includes its share of the bonds, so a formally empty shell has one too.", "What a shell has below the lowest energy that is counted, as in the 2s bands of N, O and F, is left out, so its count can be short.", "In our tests against measurement (in arXiv:1505.05245 and arXiv:2007.11150), r²SCAN put the d states of Zn and Cd 1.6 to 3.2 eV too high.", "Energies are from the valence-band top, and states are counted down to −12 eV, or −17 for Cd 4d. A shell may have gaps between its marks, so its centre is a mean and needn't be a level. Weight in a distant band can pull a mark far out, and the centre too.", "In reality the 5f states of U are much changed by spin–orbit coupling and by correlation, which are left out, so their figures are only a rough guide.", "The shares of the highest filled and the lowest empty state are means over any states that are degenerate with them. Those within 0.3 eV can differ, since a flatter band nearby can outweigh that state.", "The rest of the states lies in shells that aren't named, such as most elements' outer s, or in no orbital, as between the atoms. Most metals' empty p shells aren't projected on, so their neighbours' counts and shares take in part of that weight.", "The empty d shell of Sr is projected on for the shares, and not for the counts.", "The d shells of Sr and U are wide enough to take in part of the neighbours' states, so their weight in the filled states can be too high.", "The remaining notes are on the crystal's structure and ground state.", "Where empty 5f levels set the gap, that in r²SCAN can be far narrower than a hybrid functional's, and we haven't tested it against measurement.", "With spin–orbit coupling a gap in r²SCAN is usually too narrow, so it needn't be nearer the real one than the gap without."], "structure": {"cell": {"a": 5.902, "b": 6.06, "c": 10.219, "beta": 124.8}, "sites": [["Sr", "4e", 0.2344, 0.0493, 0.7476], ["Cd", "2a", 0, 0, 0], ["U", "2d", 0.5, 0, 0.5], ["O", "4e", 0.1677, 0.19, 0.4526], ["O", "4e", 0.2547, 0.7191, 0.4424], ["O", "4e", 0.3637, 0.0391, 0.2633]], "relaxed_in": "r²SCAN", "starting_structure": "a calculated one from the Materials Project"}, "values": {"filled_shells": {"Cd 4d": {"electrons_per_atom": 9.9, "centre_eV": -6.45, "lower_mark_eV": -6.6, "upper_mark_eV": -5.1}, "U 6d": {"electrons_per_atom": 1.8, "centre_eV": -3.11, "lower_mark_eV": -3.9, "upper_mark_eV": -2.3}, "U 5f": {"electrons_per_atom": 2.5, "centre_eV": -1.85, "lower_mark_eV": -2.9, "upper_mark_eV": -0.5}, "O 2p": {"electrons_per_atom": 4.9, "centre_eV": -1.98, "lower_mark_eV": -3.6, "upper_mark_eV": -0.6}}, "shares_within_0.3_eV_of_the_valence_band_top_percent": {"O 2p": 76, "U 5f": 10, "Cd 4d": 5, "Sr 4d": 2, "the rest": 7}, "shares_within_0.3_eV_of_the_conduction_band_bottom_percent": {"U 5f": 99, "Sr 4d": 1}, "shares_of_the_highest_filled_state_percent": {"O 2p": 74, "U 5f": 11, "Cd 4d": 5, "Sr 4d": 1, "the rest": 8}, "shares_of_the_lowest_empty_state_percent": {"U 5f": 98, "Sr 4d": 1}}, "ground_state": {"method": "r²SCAN", "program": "our DFT code", "energy_above_hull_meV_per_atom": 2, "magnetic_order": "none"}, "run_times": {"this_property": ["Our DFT code, r²SCAN single point with density of states, 2 runs (20 atoms, 60 k-points, 630-point k-mesh for the density of states): 36 to 42 s each on 16 vCPUs (AMD EPYC).", "Of these, the runs added for the analysis of the shells (methods run: r²SCAN) used 11 vCPU-minutes.", "Of these, the runs added for the analysis of the band edges (methods run: r²SCAN) used 9.6 vCPU-minutes.", "A calculation may also rest on runs that weren't added for it."]}}